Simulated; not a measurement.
{"formula": "BeSO4", "space_group": "I-4", "property": "elastic stiffness", "method": {"name": "r²SCAN, from the stresses under strains of about 1% with the atoms relaxed, at 0 K", "program": "dft", "known_error": "In our tests of r²SCAN on semiconductors and insulators without moments, the bulk modulus was typically 6% from the measured one (167 crystals), and the shear modulus 4%, mostly too high (57)."}, "notes": ["The constants are the independent ones, in Voigt's notation, with x along a and y in the plane of a and b.", "The first three moduli are a polycrystal's, as Hill's means of Reuss's and Voigt's bounds, and they give the sound speeds and the Debye temperature. The hydrostatic bulk modulus is a single crystal's, in the limit of zero pressure. The minimum conductivity is Cahill's estimate of what vibrations alone would carry in the same solid fully disordered, at high temperature, and isn't the crystal's.", "An elastically stable crystal can still have unstable vibrations.", "The remaining notes are on the crystal's structure and ground state.", "The gap in r²SCAN is typically 20 to 30% too narrow, by our tests."], "values": {"bulk_modulus_GPa": 36.4, "shear_modulus_GPa": 36.9, "young_modulus_GPa": 82.8, "poisson_ratio": 0.12, "elastically_stable": true, "elastic_constants_GPa": {"C11": 88.9, "C12": -21.9, "C13": 29.8, "C33": 103, "C44": 39.4, "C66": 35.4, "C16": -3.5}, "density_g_per_cm3": 2.5, "hydrostatic_bulk_modulus_GPa": 33.3, "bulk_modulus_bounds_GPa": [33.3, 39.6], "shear_modulus_bounds_GPa": [34.8, 39.1], "universal_anisotropy_index": 0.8, "bulk_over_shear_modulus": 0.99, "young_moduli_along_x_y_z_GPa": [68.6, 68.6, 76.8], "linear_compressibilities_along_x_y_z_per_TPa": [14.3, 14.3, 1.44], "longitudinal_sound_speed_km_per_s": 5.86, "transverse_sound_speed_km_per_s": 3.84, "mean_sound_speed_km_per_s": 4.21, "debye_temperature_K": 553, "minimum_lattice_thermal_conductivity_W_per_m_K": 1.5}, "measured": ["Measured: density 2.5 g/cm³ (tetragonal, 298 K).", "Measured: density 2.54 g/cm³ (298 K, X-ray density, ambient temperature, crystallographic).", "Measured: density 2.443 g/cm³ (tetragonal)."], "structure": {"cell": {"a": 4.494, "c": 6.913}, "sites": [["Be", "2a", 0, 0, 0], ["S", "2c", 0, 0.5, 0.25], ["O", "8g", 0.1371, 0.2665, 0.13]], "relaxed_in": "r²SCAN", "starting_structure": "a measured one from the Crystallography Open Database"}, "ground_state": {"method": "r²SCAN", "program": "dft", "energy_above_hull_meV_per_atom": 0, "magnetic_order": "none"}, "run_times": {"this_property": ["r²SCAN relaxation in a fixed cell for the elastic constants, 3 runs (6 atoms, 245 k-points): from 8 s (2 steps) to 17 s (4 steps) on 4 vCPUs (AMD EPYC), summing to 41 s.", "r²SCAN relaxation in a fixed cell for the elastic constants, 2 runs (6 atoms, 245 k-points, 5 steps): 8 to 9 s each on 16 vCPUs (AMD EPYC).", "Together these used 7.3 vCPU-minutes."]}}